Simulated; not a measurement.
{"formula": "Ag2Ga2SeS3", "space_group": "C2", "property": "Seebeck coefficient against doping and temperature", "of": {"carriers": "electrons"}, "method": {"name": "Boltzmann equation at a constant relaxation time, on HSE06's bands with spin–orbit coupling, as our own script fitted them to its levels and r²SCAN's", "program": "The DFT code and BoltzTraP2 26.3.1"}, "notes": ["BoltzTraP2 interpolated the bands from 296 k-points that symmetry leaves distinct, and misses further points near the edges by about 1 meV.", "Each mass is that of one parabolic band with as many electrons and the same conductivity or Seebeck coefficient.", "The values without an axis are for grains of all orientations side by side. In so low a symmetry the axes are the conductivity's principal ones, which are found anew at each doping and temperature.", "While one sign of carrier conducts, the coefficient depends on how the relaxation time changes with energy, and not on its length. The second set of values has scattering in proportion to the density of states, which in doped crystals missed measurements by more, nearly always falling short, and sometimes had the wrong sign.", "The highest power factor is sought among the dopings of 10¹⁷ to 10²¹ per cm³ that give the coefficient the carriers' own sign, and leave the Fermi level within 0.5 eV of the gap.", "Doping only moves the Fermi level in the static crystal's bands, which is crude at 10²¹ per cm³. Phonon drag and polarons are left out, and whether the crystal can be so doped or so heated isn't calculated.", "The remaining notes are on the crystal's structure and ground state.", "r²SCAN puts Cu's and Ag's filled d levels too high, so such a compound's gap is typically 0.6 to 1.1 eV too narrow, and can close."], "caution": "Some of these results are doubtful; see the notes after them.", "structure": {"cell": {"a": 11.988, "b": 5.763, "c": 5.877, "beta": 118.54}, "sites": [["Ag", "4c", 0.135, 0, 0.871], ["Ga", "4c", 0.126, 0.4825, 0.3803], ["Se", "2a", 0, 0.7101, 0], ["S", "2b", 0, 0.2732, 0.5], ["S", "4c", 0.249, 0.2322, 0.2919]], "relaxed_in": "r²SCAN", "starting_structure": "a calculated one from the Materials Project"}, "values": {"net_doping_per_cm3": [1e+18, 1e+19, 1e+20, 1e+21], "seebeck_coefficient_microvolt_per_K": {"300 K": [-272, -106, -28, null], "600 K": [-362, -178, -55, null], "900 K": [-418, -227, -82, null]}, "seebeck_coefficient_with_scattering_by_density_of_states_microvolt_per_K": {"300 K": [-222, -70, -9, null], "600 K": [-308, -129, -21, null], "900 K": [-360, -172, -35, null]}, "seebeck_coefficient_by_axis_microvolt_per_K": {"best conducting": {"300 K": [-271, -105, -28, null], "600 K": [-362, -177, -55, null], "900 K": [-417, -227, -82, null]}, "second": {"300 K": [-272, -106, -28, null], "600 K": [-362, -178, -55, null], "900 K": [-418, -227, -82, null]}, "third": {"300 K": [-272, -106, -28, null], "600 K": [-363, -178, -56, null], "900 K": [-418, -228, -82, null]}}, "conductivity_over_relaxation_time_1e18_per_ohm_m_s": {"300 K": [0.15, 1.5, 11, null], "600 K": [0.14, 1.4, 11, null], "900 K": [0.13, 1.3, 11, null]}, "conductivity_over_relaxation_time_by_axis_1e18_per_ohm_m_s": {"best conducting": {"300 K": [0.16, 1.5, 12, null], "600 K": [0.15, 1.5, 12, null], "900 K": [0.14, 1.4, 11, null]}, "second": {"300 K": [0.15, 1.4, 11, null], "600 K": [0.14, 1.4, 11, null], "900 K": [0.13, 1.3, 11, null]}, "third": {"300 K": [0.15, 1.4, 11, null], "600 K": [0.14, 1.3, 11, null], "900 K": [0.13, 1.3, 10, null]}}, "fermi_level_above_the_conduction_band_bottom_eV": {"300 K": [-0.01, 0.09, 0.38, null], "600 K": [-0.08, 0.06, 0.37, null], "900 K": [-0.18, 0.02, 0.35, null]}, "conductivity_mass_in_electron_masses": {"300 K": [0.18, 0.19, 0.25, null], "600 K": [0.2, 0.2, 0.25, null], "900 K": [0.21, 0.21, 0.26, null]}, "seebeck_mass_in_electron_masses": {"300 K": [0.17, 0.18, 0.2, null], "600 K": [0.18, 0.18, 0.2, null], "900 K": [0.19, 0.19, 0.2, null]}, "highest_power_factor_over_relaxation_time_1e10_W_per_m_K2_s": {"300 K": 1.7, "600 K": 4.6, "900 K": 8.2}, "doping_at_that_power_factor_per_cm3": {"300 K": 7e+18, "600 K": 2e+19, "900 K": 3e+19}, "seebeck_coefficient_at_that_power_factor_microvolt_per_K": {"300 K": -131, "600 K": -136, "900 K": -139}, "gap_of_these_bands_eV": 2.02}, "ground_state": {"method": "r²SCAN", "program": "dft", "energy_above_hull_meV_per_atom": 3, "magnetic_order": "none"}, "notes_on_the_results": {"notes": ["The bands are r²SCAN's, corrected by a fit to HSE06's own levels at 42 k-points. Near the edges the fit misses a point that is left out of it by about 3 meV, on average.", "The bands have a gap of 2.02 eV, against a gap of 1.38 eV in r²SCAN with spin–orbit coupling.", "Within 0.3 eV of their bottom, the conduction bands have minima at Γ (one valley).", "A null Seebeck coefficient at one doping is where the Fermi level would lie over 0.5 eV beyond the gap, which wasn't calculated."], "on_the_method": {"known_error": "In our only tests with gaps over 1 eV in r²SCAN, on three oxides and TiCoSb, whose gaps reach 2.2 eV, it fell short of all 14 measured coefficients, typically by a third."}}, "run_times": {"this_property": ["r²SCAN+SOC single point with band energies, 7 runs (8 atoms, 60 k-points): from 11 s (bands at 10 k-points) to 34 s (bands at 95 k-points) on 16 vCPUs (AMD EPYC), summing to 2.5 min.", "Gaussian-process model of a hybrid's correction to the bands, 3 runs: 2 s each on 4 vCPUs (AMD EPYC), summing to 6 s.", "HSE06+SOC single point with band energies, 2 runs (8 atoms, 3×3×3 k-mesh, light settings): 2.2 min (bands at 14 k-points) and 3.0 min (bands at 18 k-points) on 16 vCPUs (AMD EPYC).", "BoltzTraP2, band interpolation and Boltzmann transport (8 atoms, 10 bands, 296 irreducible k-points): 8 s on 4 vCPUs (AMD EPYC).", "BoltzTraP2, band interpolation and search for valleys (8 atoms, 10 bands, 296 irreducible k-points): 5 s on 4 vCPUs (AMD EPYC).", "Together these used 2.1 vCPU-hours."]}}